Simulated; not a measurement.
{"formula": "C8H12Br2O4", "space_group": "P2_1/c", "property": "doping limits", "method": {"name": "r²SCAN+rVV10 supercells of the charged native defects, at one k-point, corrected for their size, and set against HSE06's band edges", "program": "VASP 6.6.1, with our DFT code for the band edges and the permittivity, and pydefect 0.10.1 for the correction", "known_error": "Where two crystals' limits differed by 0.75 eV or more, the one with the lower value had reached the higher measured carrier density in 26 of 26 p-type pairs, mostly against three oxides, and 36 of 47 n-type ones, and in wide gaps the limits can be too hopeful by 0.7 eV or more."}, "notes": ["A limit is the Fermi level at which the first of these native defects costs nothing, and says nothing of whether a dopant dissolves or is shallow. The growth may be as rich in Br as the element is at 0 K, and isn't limited by the hot gas.", "The remaining notes are on the crystal's structure and ground state.", "In a crystal of molecules, the gap in r²SCAN+rVV10 was typically 35 to 45% narrower than by G₀W₀ in our tests."], "caution": "Some of these results are doubtful; see the notes after them.", "values": {"host_band_gap_eV": 5.69, "p_type_limit_above_valence_band_eV": null, "n_type_limit_below_conduction_band_eV": null, "growth_for_these_limits": "the only one that competing phases leave"}, "structure": {"cell": {"a": 4.365, "b": 11.834, "c": 10.459, "beta": 90.84}, "sites": [["C", "4e", 0.0575, 0.0017, 0.3161], ["C", "4e", 0.0706, 0.0411, 0.4532], ["C", "4e", 0.2302, 0.0796, 0.2286], ["C", "4e", 0.2939, 0.1398, 0.0171], ["H", "4e", 0.0561, 0.6211, 0.0456], ["H", "4e", 0.1754, 0.0119, 0.7186], ["H", "4e", 0.1817, 0.124, 0.9256], ["H", "4e", 0.3072, 0.0609, 0.4805], ["H", "4e", 0.2836, 0.2291, 0.0417], ["H", "4e", 0.5322, 0.1122, 0.0167], ["O", "4e", 0.1243, 0.0745, 0.1089], ["O", "4e", 0.4451, 0.1373, 0.2637], ["Br", "4e", 0.2585, 0.6476, 0.7928]], "relaxed_in": "r²SCAN+rVV10", "starting_structure": "a measured one from the Crystallography Open Database"}, "ground_state": {"method": "r²SCAN+rVV10", "program": "our DFT code", "energy_above_hull_meV_per_atom": 206, "magnetic_order": "none"}, "notes_on_the_results": {"notes": ["The limits are from vacancies of C, H, O and Br; interstitial C, H, O and Br; the antisites C on H, C on O, C on Br, H on C, H on O, H on Br, O on C, O on H, O on Br, Br on C, Br on H and Br on O. Of the sites of C and H, only three each were calculated. Net charges are in brackets, with any spin. The elements' usual charges are no guide here, so each is taken with its electrons paired at growing charges of both signs, up to one that is too great for it, and beyond 4 only as far as its ions' full charges lead. Unpaired electrons are tried where one of those states has a level for them. A listed state needn't be the defect's stable one anywhere in the gap, and at a high charge may include carriers that the host traps beside it. A defect that rebuilds its bonds in a way that wasn't calculated may cost less, which would make a limit too hopeful. The supercell has 104 atoms, and its images lie 8.7 Å apart. There, at one mean-value k-point, away from Γ, VASP relaxed 344 defect structures with PBEsol, and then, with r²SCAN+rVV10, each defect's best at each charge that it held. A relaxation stops, often at its first step in the second functional, once it is predicted to gain under 4 meV more in the first or 8 meV in the second, and that gain is counted. One that runs out of steps may have up to 50 meV left. The size correction (after Kumagai and Oba) uses a static permittivity of 2.8 to 3.4 by axis.", "Aligned by the mean electrostatic potential, HSE06's valence-band top lies 0.69 eV below r²SCAN+rVV10's, and its conduction-band bottom 0.52 eV above r²SCAN+rVV10's, whose gap is 4.48 eV with the supercell's settings. HSE06 can make a gap this wide too narrow, and both limits too hopeful. In our tests the limits were up to 0.7 eV too hopeful in main-group oxides and nitrides, and the gaps fell shortest in salts, while those of titanates and a tantalate were about right. The chemical potentials are bounded by the crystal's competing phases, calculated in our DFT code with r²SCAN+rVV10 at 0 K, and by H₂ and O₂ at 1000 K and 1 bar, with free energies from CODATA and the NIST-JANAF tables. Any lower form of its own formula is ignored. These energies put the crystal 206 meV per atom above its competing phases of other formulas, so it is taken as level with them, which narrows the chemical potentials' range or fixes them. No growth is in equilibrium with so unstable a crystal. Its own atoms' chemical potentials are on average 0.21 eV higher than those that are used, and one element's may be many times that, which could shift a limit either way.", "p-type limit: not settled, since the atoms didn't settle around the Br vacancy (+), H on C (+) and one form of Br on C (+), which might pin first. The structures that did settle put it at 1.35 eV or more, counted from the valence-band top into the gap. With the Fermi level at that value, interstitial H (+) costs nothing. This is with chemical potentials, counted from the elements at 0 K, of 0.00 eV for C, −0.32 eV for H, −2.67 eV for O and −0.50 eV for Br, in equilibrium with elemental C, solid CH₄ from the Materials Project, solid (H₃O)Br from the Materials Project and solid (H₃O)Br·2H₂O from the Materials Project. By these energies the crystal can't form from H₂ and O₂ at 1000 K and 1 bar (−0.71 eV for H and −1.10 eV for O).", "In that growth, with the Fermi level at the valence-band top, the formation energies, in the order in which the donors would pin it, are −1.35 eV for interstitial H (+), −1.29 eV for H on O (+), −0.53 eV for Br on O (+), 0.55 eV for the H vacancy (+), 0.81 eV for interstitial Br (+), 1.82 eV for Br on H (2+), 0.91 eV for Br on H (+, spin 1/2), 2.27 eV for O on H (2+, spin 1/2), 2.41 eV for interstitial C (2+), 4.17 eV for Br on C (3+), 2.99 eV for Br on C (2+, spin 1/2), 1.56 eV for interstitial C (+, spin 1/2), 2.66 eV for O on H (+), 2.71 eV for C on H (+), 4.05 eV for interstitial O (+, spin 1/2) and 4.30 eV for Br on C (+). Where a defect costs more at a greater charge, by these energies it never takes that charge with the Fermi level in the gap. For the C vacancy (2+), a lower form of the H vacancy (+), the O vacancy (2+), a lower form of interstitial C (2+), interstitial C (4+), interstitial Br (3+), C on H (3+), C on O (2+), C on Br (+), C on Br (3+), O on C (2+), a lower form of O on H (+), O on Br (+) and a lower form of Br on C (3+) there is only a rough estimate from PBEsol, by which each would pin the Fermi level later. Interstitial H (+) has 1 O at 1.01 Å, and 2 H atoms have moved 0.8 to 1.0 Å towards it.", "n-type limit: not settled, since the atoms didn't settle around H on C (−) and H on O (−), which might pin first. The structures that did settle put it at 1.59 eV or more, counted from the conduction-band bottom into the gap. With the Fermi level at that value, the O vacancy (−, spin 1/2) costs nothing. This is in the same growth.", "In that growth, with the Fermi level at the conduction-band bottom, the formation energies, in the order in which the acceptors would pin it, are −1.59 eV for the O vacancy (−, spin 1/2), −1.10 eV for the H vacancy (−), −1.50 eV for the O vacancy (2−), −0.40 eV for interstitial H (−), −0.18 eV for the Br vacancy (−), 0.20 eV for O on H (−), 0.30 eV for O on Br (−), 0.69 eV for C on O (2−, spin 1), 1.22 eV for C on O (−, spin 1/2), 2.99 eV for interstitial C (2−), 4.25 eV for O on C (2−), 2.89 eV for interstitial C (−, spin 1/2), 3.28 eV for Br on C (−) and 4.83 eV for C on Br (−). Where a defect costs more at a greater charge, by these energies it never takes that charge with the Fermi level in the gap. For the O vacancy (4−), a lower form of interstitial C (2−), interstitial O (2−), interstitial Br (−), C on H (−), C on H (3−), C on O (4−), a lower form of C on Br (−), C on Br (3−), H on O (3−), a lower form of O on C (2−), O on C (−), O on H (3−), a lower form of Br on C (−), Br on C (3−), Br on H (2−) and Br on O (−) there is only a rough estimate from PBEsol, by which each would pin the Fermi level later. Around the O vacancy (−, spin 1/2), one H atom nearby moves 1.7 Å, into the empty site, and then has 1 C at 1.09 Å, and two C have formed a bond of 1.51 Å.", "The C vacancy (4+), the C vacancy (3+), the H vacancy (3+), the H vacancy (2+), the O vacancy (4+), the O vacancy (3+), the Br vacancy (3+), the Br vacancy (2+), interstitial H (3+), interstitial H (2+), interstitial O (2+), C on H (2+), C on O (4+), C on O (3+), C on Br (5+), H on C (3+), H on C (2+), H on O (3+), H on O (2+), H on Br (2+), H on Br (+), O on C (4+), O on C (3+), O on H (3+), O on Br (3+), O on Br (2+), Br on H (4+), Br on H (3+), Br on O (3+) and Br on O (2+) are left out, since each doesn't hold that charge here, and takes electrons from the valence band or from distant atoms. The C vacancy (2−), the H vacancy (3−), the Br vacancy (3−), interstitial C (4−), interstitial H (3−), interstitial O (4−), interstitial Br (3−), C on O (3−), H on C (3−), H on Br (2−), O on C (4−), O on Br (3−), Br on C (5−), Br on H (4−) and Br on O (3−) are left out, since each doesn't hold that charge here, and gives electrons to the conduction band or to distant atoms. Whether a defect holds a charge was tested only in PBEsol or r²SCAN, so a state that is left out might be held with the Fermi level between r²SCAN's band edge and HSE06's. One of the runs for the C vacancy (2−) gave no usable energy, so a cheaper form may have been missed. A hole or an electron in a wide orbital that is made of a band's own states is taken to move with that band's edge from r²SCAN to HSE06. The formation energies above include that change, which is 0.69 eV for interstitial O (+, spin 1/2) and 0.69 eV for O on H (2+, spin 1/2).", "The remaining notes are on the crystal's structure and ground state.", "Its volume ends 7% smaller than in the measured structure from which it began. The calculation leaves out thermal and zero-point expansion."]}, "run_times": {"this_property": ["Our DFT code, r²SCAN single point, 2 runs (52 atoms): 7 s (20 k-points) and 10 s (84 k-points) on 16 vCPUs (AMD EPYC).", "Our DFT code, r²SCAN single point with band energies, 4 runs (52 atoms): from 6 s (20 k-points, bands at 10 k-points) to 22 s (20 k-points, bands at 58 k-points) on 16 vCPUs (AMD EPYC), summing to 52 s.", "Our DFT code, HSE06 single point with band energies (52 atoms, 12 k-points, bands at 2 k-points): 2.1 min on 16 vCPUs (AMD EPYC).", "Our DFT code, r²SCAN DFPT Γ-point phonons, permittivity and Born charges with their ground state (52 atoms, 20 k-points): 21 min on 16 vCPUs (Intel Xeon).", "pydefect, finite-size charge corrections, 376 runs: 2 to 4 s each on 4 vCPUs, summing to 18 min.", "Our DFT code, r²SCAN DFPT permittivity and Born charges with their ground state (52 atoms, 20 k-points, further k-points of its own for the field's response): 32 s on 16 vCPUs (Intel Xeon).", "Our DFT code, RPA@r²SCAN dielectric matrix at one q-point with its ground state (52 atoms, 2 k-points, 2,254 empty bands, 100 eV screening cutoff): 2.9 min on 16 vCPUs (Intel Xeon).", "Our DFT code, DD-RSH-CAM single point (52 atoms, 12 k-points): 3.9 min on 16 vCPUs (Intel Xeon).", "Our DFT code, DD-RSH-CAM's screened stand-in single point with band energies (52 atoms, 12 k-points, bands at 2 k-points): 3.4 min on 16 vCPUs (Intel Xeon).", "Its runs, timed or not, include those on the perfect crystal, and any on an element, but not those behind its hull of competing phases."]}}